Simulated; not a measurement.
{"formula": "Ba2Au4In2Ga", "space_group": "I4/mmm", "property": "Bader charges", "method": {"name": "r²SCAN, with Bader's analysis of the density", "program": "our DFT code", "known_error": "In our tests on over 100 crystals, our DFT code's and VASP's mean charges of an element differed by 0.01 e in the median, and by about 0.3 e at most, in perchlorates, where our DFT code's match a calculation with all the electrons."}, "notes": ["A Bader charge is not an oxidation state: in a salt it's usually smaller, and in an alloy it also counts how the atoms share the space.", "Our own script averages the atoms' charges, and gives any maximum of the density on a bond between two like atoms of a non-metal or metalloid to those atoms.", "Electrons between the atoms, as in an electride, count as an atom's unless the density has a maximum there.", "The values leave out spin–orbit coupling."], "structure": {"cell": {"a": 7.184, "c": 9.089}, "sites": [["Ba", "4d", 0, 0.5, 0.25], ["Au", "8h", 0.2555, 0.2555, 0], ["In", "4e", 0, 0, 0.3306], ["Ga", "2a", 0, 0, 0]], "relaxed_in": "r²SCAN", "starting_structure": "a calculated one from the Alexandria database"}, "values": {"mean_charges_e": {"Ba": 1.34, "Au": -0.88, "In": 0.23, "Ga": 0.39}, "mean_basin_volumes_Å3": {"Ba": 25.9, "Au": 29.3, "In": 24.5, "Ga": 16.5}}, "ground_state": {"method": "r²SCAN", "program": "our DFT code", "energy_above_hull_meV_per_atom": 122, "magnetic_order": "none"}, "run_times": {"this_property": ["Our DFT code, r²SCAN single point with Bader charges (9 atoms, 384 k-points): 46 s on 4 vCPUs (Intel Xeon)."]}}